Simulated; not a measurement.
{"formula": "Mg8Zn2In", "space_group": "Immm", "property": "optical response and colour of a metal", "method": {"name": "r²SCAN", "program": "dft", "known_error": "In our tests on 21 metals, its reflectance near 633 nm missed the measured one by 4 percentage points in the median, but by 19 to 28 in copper, TiN and AuAl₂, and in an earlier test by 38 in VN."}, "notes": ["The spectrum is that of independent particles, without local fields or spin–orbit coupling. The free electrons' damping isn't calculated, but taken as 0.1 eV. The transitions between bands are smeared by 0.1 eV, and their lifetimes, which would smooth peaks and dips, are left out.", "A reflectance is a flat surface's at normal incidence, and the colour is that of its mirror reflection in daylight. They and ε are means over polarisations. The film is free-standing and has that mean ε, and the sunlight is AM1.5G. The sphere is far smaller than the wavelength, and a value for a range is a mean over photon energy.", "The lowest plasmon is taken as the first energy at which ε₁ rises through zero with an ε₂ under 2, or under 5 if that zero is sharp. The strongest peak of energy loss can lie far higher. Over 8 eV ε₁ often grazes zero, so the plasmon can be many eV wide, and another zero could have counted. Its energy hasn't been tested against measurement."], "values": {"unscreened_plasma_energy_of_free_electrons_eV": 5.92, "least_unscreened_plasma_energy_over_polarisations_eV": 5.74, "polarisation_of_plasmon_and_onset": "none, as they are those of the mean ε", "lowest_plasmon_eV": 11.29, "interband_onset_eV": null, "reflectance_percent": {"450 nm": 83, "550 nm": 82, "633 nm": 81, "650 nm": 81}, "permittivity_at_633_nm": {"ε1": -32, "ε2": 27}, "interband_ε2": {"0.5 eV": 99, "0.75 eV": 57, "1 eV": 41, "1.25 eV": 56, "1.5 eV": 54, "2 eV": 25, "3 eV": 6.5, "5 eV": 1.1}, "plasmonic_quality_−ε1/ε2_at_633_nm": 1.2, "colour_CIELAB": {"L*": 92, "a*": 0, "b*": -1, "C*": 1}, "sunlight_absorbed_by_an_opaque_piece_percent": 21, "daylight_through_a_10_nm_film_percent": 14, "width_of_hyperbolic_range_eV": 0.0, "absorption_of_a_small_sphere_in_water_um2_per_um3": {"400 to 700 nm": 6.6, "700 to 1350 nm": 2.5}, "mean_interband_ε2_from_800_to_2500_nm": 57}, "structure": {"cell": {"a": 4.549, "b": 7.319, "c": 13.775}, "sites": [["Mg", "4g", 0, 0.2994, 0], ["Mg", "4i", 0, 0, 0.1569], ["Mg", "8l", 0, 0.2202, 0.3371], ["Zn", "4j", 0.5, 0, 0.3156], ["In", "2b", 0, 0.5, 0.5]], "relaxed_in": "r²SCAN", "starting_structure": "a calculated one from the Alexandria database"}, "ground_state": {"method": "r²SCAN", "program": "dft", "energy_above_hull_meV_per_atom": 32, "magnetic_order": "none"}, "notes_on_the_results": {"notes": ["The free electrons' plasma energy is 5.92 eV (6.2 along a, 5.8 along b and 5.7 along c). With the transitions between bands, the lowest plasmon lies at 11.29 eV, where the mean ε₁ rises through zero and ε₂, with the free electrons' part, is 0.16.", "Up to 8 eV, the mean ε₂ of the transitions between bands has a local peak of 61 at 1.4 eV. It is already over 1 at 0.3 eV, the lowest energy that is looked at, so no onset is given. A clear window, in which it stays under 1 just above the plasmon, is looked for only where the plasmon lies under 5 eV.", "The absorption of a small sphere of it in water has no strong, clear peak between 0.5 and 5 eV, but rises to 165 μm² per μm³ by 5 eV. The sphere's plasmon needs ε₁ near −3.5 and a small ε₂.", "From 1.13 eV to 1.33 eV, ε₁ is negative for one polarisation and positive for another. But to count as hyperbolic it has to be larger in size than ε₂ in both, and no such range is 0.05 eV wide. Within that stretch it comes nearest at 1.24 eV, where ε is −0.60 + 53i along a, −22 + 67i along b and 7.8 + 52i along c."]}, "run_times": {"this_property": ["r²SCAN single point with independent-particle optics (11 atoms, 300 k-points, 150-point k-mesh for the optics, 128 bands, k·p interpolation between the k-points): 98 s on 4 vCPUs (AMD EPYC)."]}}